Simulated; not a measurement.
{"formula": "Na4MgSi2Se6", "space_group": "C2", "property": "electric field gradients and quadrupole couplings", "method": {"name": "r²SCAN", "program": "dft", "known_error": "In our tests on 74 crystals, 83 quadrupole couplings of various elements lay typically 10% from the measured ones, and within 25% four times in five, though small ones can be far off."}, "notes": ["The gradients are for atoms at rest. Vzz is the tensor's principal value of largest size. A coupling is the size of eQVzz/h, for the isotope's tabulated quadrupole moment Q (Stone, IAEA, INDC(NDS)-0833, 2021). A site's number counts its element's sites in the structure's order.", "The remaining notes are on the crystal's structure and ground state.", "The gap in r²SCAN is typically 20 to 30% too narrow, by our tests."], "structure": {"cell": {"a": 7.655, "b": 11.856, "c": 7.052, "beta": 106.79}, "sites": [["Na", "2a", 0, 0, 0], ["Na", "2a", 0, 0.3125, 0], ["Na", "2a", 0, 0.6369, 0], ["Na", "2b", 0, 0.4664, 0.5], ["Mg", "2b", 0, 0.8257, 0.5], ["Si", "4c", 0.1584, 0.1507, 0.5543], ["Se", "4c", 0.2298, 0.9856, 0.7305], ["Se", "4c", 0.2313, 0.8041, 0.2553], ["Se", "4c", 0.2355, 0.6598, 0.7153]], "relaxed_in": "r²SCAN", "starting_structure": "a calculated one from the Materials Project"}, "values": {"sites": {"Na1": {"Vzz_1e21_V_per_m2": -0.89, "asymmetry": 0.41, "Vzz_axis": "towards a neighbouring Se", "isotope": "23Na", "quadrupole_coupling_size_MHz": 2.23, "highest_NQR_line_MHz": 1.15}, "Na2": {"Vzz_1e21_V_per_m2": 0.35, "asymmetry": 0.71, "Vzz_axis": "along b", "isotope": "23Na", "quadrupole_coupling_size_MHz": 0.878, "highest_NQR_line_MHz": 0.474}, "Na3": {"Vzz_1e21_V_per_m2": 0.88, "asymmetry": 0.28, "Vzz_axis": "towards a neighbouring Se", "isotope": "23Na", "quadrupole_coupling_size_MHz": 2.22, "highest_NQR_line_MHz": 1.12}, "Na4": {"Vzz_1e21_V_per_m2": -0.25, "asymmetry": 0.7, "Vzz_axis": "at 52° to its shortest bond (to Se)", "isotope": "23Na", "quadrupole_coupling_size_MHz": 0.638, "highest_NQR_line_MHz": 0.344}, "Mg": {"Vzz_1e21_V_per_m2": 0.23, "asymmetry": 0.43, "isotope": "25Mg", "quadrupole_coupling_size_MHz": 1.1, "highest_NQR_line_MHz": 0.319}, "Si": {"Vzz_1e21_V_per_m2": -3.32, "asymmetry": 0.07}, "Se1": {"Vzz_1e21_V_per_m2": 25.7, "asymmetry": 0.33}, "Se2": {"Vzz_1e21_V_per_m2": 26.2, "asymmetry": 0.34}, "Se3": {"Vzz_1e21_V_per_m2": 25.6, "asymmetry": 0.26}}}, "ground_state": {"method": "r²SCAN", "program": "dft", "energy_above_hull_meV_per_atom": 0, "magnetic_order": "none"}, "run_times": {"this_property": ["r²SCAN single point with electric field gradients (13 atoms, 150 k-points): 10 s on 16 vCPUs (AMD EPYC)."]}}